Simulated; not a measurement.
{"formula": "VSeS", "space_group": "P3m1", "property": "Bader charges", "method": {"name": "r²SCAN+rVV10, with Bader's analysis of the density", "program": "our DFT code", "known_error": "In our tests on over 100 crystals, our DFT code's and VASP's mean charges of an element differed by 0.01 e in the median, and by about 0.3 e at most, in perchlorates, where our DFT code's match a calculation with all the electrons."}, "notes": ["A Bader charge is not an oxidation state: in a salt it's usually smaller, and in an alloy it also counts how the atoms share the space.", "Our own script averages the atoms' charges, and gives any maximum of the density on a bond between two like atoms of a non-metal or metalloid to those atoms.", "Electrons between the atoms, as in an electride, count as an atom's unless the density has a maximum there.", "The remaining notes are on the crystal's structure and ground state.", "Without a U, r²SCAN+rVV10 can turn an insulating sulfide or selenide with moments into a metal, as r²SCAN did GaV₄S₈ in our tests, though most such metals had no gap in HSE06 either.", "r²SCAN+rVV10 can give a metal moments that are too large, or that the real one lacks, and can choose the wrong order."], "caution": "The crystal's structure or ground state is in some doubt; see the notes after the results.", "values": {"mean_charges_e": {"V": 1.49, "Se": -0.64, "S": -0.85}, "mean_basin_volumes_Å3": {"V": 9.2, "Se": 25.1, "S": 23.0}}, "structure": {"cell": {"a": 3.333, "c": 5.948}, "sites": [["V", "1a", 0, 0, 0], ["Se", "1b", "1/3", "2/3", 0.2694], ["S", "1c", "2/3", "1/3", 0.774]], "relaxed_in": "r²SCAN+rVV10", "starting_structure": "a calculated one from the Alexandria database"}, "ground_state": {"method": "r²SCAN+rVV10", "program": "our DFT code", "energy_above_hull_meV_per_atom": 40, "magnetic_order": "ferromagnetic", "kind_of_order_is_decided_in_this_method": false}, "notes_on_the_results": {"notes": ["The remaining notes are on the crystal's structure and ground state.", "The magnetic order is undecided, since the lowest states are too close to rank with confidence."]}, "run_times": {"this_property": ["Our DFT code, r²SCAN+rVV10 single point with Bader charges (3 atoms, 4,608 k-points, spin-polarised): 40 s on 16 vCPUs (Intel Xeon)."]}}